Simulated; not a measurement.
{"material": "P-3m1 PtSe₂(0001) on F-43m ZnS(111)A", "family": "metals on semiconductors and insulators", "design": {"substrate": "ZnS", "film": "PtSe2", "fit": 1}, "method": "One abrupt interface between two stoichiometric slabs in vacuum, at 0 K, with the film strained to the substrate. Indices are on the axes of each space group's standard setting. Each crystal was relaxed beforehand in r²SCAN+rVV10 in VASP. The learned potential PET-MAD ranked its faces and endings, and with D3 chose the arrangement, and but for magnetic metals and some other magnets set the film's thinning and inner displacements and each slab's far face, which DFT holds as they are. r²SCAN+rVV10 in our DFT code (PAW, 480 eV, dipole correction) relaxed up to 6 Å on each side of the interface, and the same atoms of each slab alone, for up to three pairs of endings. The values are those of the pair with the highest work of separation less the cost of its two cuts, which is the potential's less what the bare slabs gain in DFT. Band edges are those of the unstrained bulk crystals in HSE06, plus any spin–orbit shift from r²SCAN in VASP, lined up by the atoms' potentials in each slab's middle, and followed to the interface along any field there.", "check_against_measurements": {"summary": "The barriers were compared with published measurements on 249 pairs, whatever face was measured and with a pair's two barriers related by its measured gap, and were 0.45 eV off for electrons and 0.53 for holes (root mean square), with the largest misses on wide gaps. Their differences between two substrates under one metal beat predicting none, though for electrons only narrowly without the gaps of over 5 eV, but those between two metals on one substrate didn't: they were 0.44 eV off against 0.38, though 70% of those measured at 0.2 eV or more had the right sign. The works were compared with those of 62 pairs, mostly from liquid drops on ceramics or glass and then raised by 28% (the median by which the solid metals' calculated surface energies exceed their liquids' measured surface tensions), and were 0.76 J/m² too high on average, most of all on nitrides, SiC and diamond, and their differences were worse than predicting none (1.04 against 0.54 J/m²). The dipole is unchecked. Where two metals' barriers were calculated to differ by 0.65 eV or more, the measured difference was typically a third of that, so a ranking of metals is the calculation's, and may not hold in real contacts. The 25 electron barriers that were calculated at 0.6 eV or less, with 1.5 eV or more for holes, were 0.5 eV too low on average. About a fifth of the library was added after this comparison: most of its magnets, ordered alloys and semimetals, every crystal of over 24 atoms, and those with Pr, Nd or a noble gas. Eleven electron barriers with those metals, seven of them Cr's, were then 0.77 eV off, or 0.43 without Cr on BN, which was 2.2 eV too low. Three more were stopped unfinished.", "properties": {"electron barrier": {"bar": "missed, with an error in a change of substrate of 0.63 eV, against a bar of 0.40 and 1.31 for predicting no change", "least_change_taken_as_resolved": "0.65 eV"}, "hole barrier": {"bar": "missed, with an error in a change of substrate of 0.80 eV, against a bar of 0.40 and 1.71 for predicting no change", "least_change_taken_as_resolved": "0.8 eV"}}, "failed": {"a barrier's change between two metals on one substrate": "an error of 0.44 eV, against a bar of 0.40 and 0.38 for predicting no change", "work of separation": "an error in a change of 1.04 J/m², against a bar of 0.45 and 0.54 for predicting no change"}}, "known_limit": "Against measurements of liquid metals on crystals with a gap, this method's works of separation did worse than predicting no change. They are those of ideal, clean faces, and can be many times the measured ones, above all on diamond, SiC and nitrides. Our DFT code often warns that a k-mesh, which is shifted off Γ, lacks the crystal's symmetry. For 107 bulk crystals with that warning, the HSE06 gaps were within 0.1 eV of VASP's. Its effect on the slabs is untested.", "warnings": ["Nothing tests how far the two crystals would react in time, or whether this interface could be grown. Other faces, endings or oxygen contents can give very different values."], "caution": "Some of these results are doubtful; see the notes after them.", "substrate": {"formula": "ZnS", "space_group": "F-43m", "lattice_lengths_A": [5.37, 5.37, 5.37], "face": "(111)A", "cells_in_the_ending": 4, "outer_planes_before_relaxing": "Zn₃, S₄ at 0.8 Å", "on_the_relaxed_bare_face": "each element's outermost atom lies at a depth of 0.0 Å for Zn and 0.1 Å for S", "hse06_gap_eV": 3.4, "r2scan_rvv10_gap_without_spin_orbit_coupling_eV": 2.7, "spin_orbit_coupling_included": true, "bare_ionisation_energy_eV": 5.96, "bare_electron_affinity_eV": 2.56}, "film": {"formula": "PtSe2", "space_group": "P-3m1", "lattice_lengths_A": [3.73, 3.73, 5.346], "face": "(0001)", "cells_in_the_ending": 1, "outer_planes_before_relaxing": "Se, Pt at 1.3 Å, Se at 2.6 Å", "on_the_relaxed_bare_face": "each element's outermost atom lies at a depth of 0.0 Å for Se and 1.3 Å for Pt", "note": "The lattice lengths are the unstrained crystal's, and the bare levels the strained film's.", "bare_work_function_eV": 4.98}, "fit": "4 cells of PtSe₂(0001) on 4 of ZnS(111)A, with [2-1-10] along [10-1], in 50.0 Å² and 100 atoms; the film is strained by +1.8% and +1.8% in the plane and −2.7% along its normal", "values": {"electron_barrier_eV": 2.71, "hole_barrier_eV": 0.69, "work_of_separation_J_per_m2": 0.49, "shortest_distance_across_A": 2.7, "interface_dipole_eV": -0.28}, "standard_errors": {"electron_barrier_eV": 0.11, "hole_barrier_eV": 0.11, "interface_dipole_eV": 0.11}, "definitions": {"electron_barrier_eV": "The substrate's conduction edge less the Fermi level.", "hole_barrier_eV": "The Fermi level less the substrate's valence edge.", "work_of_separation_J_per_m2": "The energy to part the interface into two relaxed slabs, with the film still strained.", "shortest_distance_across_A": "The shortest distance between an atom of the substrate and one of the film.", "interface_dipole_eV": "How far joining raises the film's levels against the substrate's, from where a common vacuum level puts them.", "standard_errors": "Rough allowances for tied endings, a field in a slab, charge in r²SCAN's bands or a semimetal's gap on the k-mesh. They aren't statistical, and leave out the method's own error."}, "search": ["the learned potential PET-MAD, with D3's dispersion, relaxed 32 placings of 2 pairs of endings, and has a work of separation of 0.59 J/m² for this one", "ZnS(111)A is made neutral by a partly filled outer plane, and ends, before relaxing and in 4 cells of its face, in Zn₃, S₄ at 0.8 Å", "PtSe₂ ends, before relaxing and in one cell of its face, in Se, Pt at 1.3 Å, Se at 2.6 Å"], "other_endings": ["in the same DFT with ZnS ending in S, Zn₄ at 2.3 Å, which ranks 0.39 J/m² behind: electron barrier 1.27 eV, hole barrier 2.14 eV, dipole +0.18 eV and work of separation 0.29 J/m², with a bare ionisation energy of 6.94 eV for ZnS and Se–S nearest across (its joined cell's furthest atom, of S, moved 2.31 Å; less sure, for a rearranged joined cell and a rearranged bare slab)"], "bonding": "shortest distance across 2.70 Å (Se–Zn, the film's atom first); contacts within 1.17 times their covalent radii and 0.7 Å of both atoms' shortest: Se–Zn 6.0 per nm² at 2.70 Å", "structure": {"cell_A": [[7.595, 0.0, 0.0], [-3.798, 6.577, 0.0], [0.0, 0.0, 51.84]], "symbols": "Zn S S S S Zn Zn Zn Zn S S S S Zn Zn Zn Zn S S S S Zn Zn Zn Zn S S S S Zn Zn Zn Zn S S S S Zn Zn Zn Zn S S S S Zn Zn Zn Zn S S S S Zn Zn Zn Zn S S S S Zn Zn Zn Se Pt Se Se Pt Se Se Pt Se Se Pt Se Se Pt Se Se Pt Se Se Pt Se Se Pt Se Se Pt Se Se Pt Se Se Pt Se Se Pt Se", "substrate_atoms": 64, "positions_from_the_learned_potential_A": [[-0.0, 6.57, 6.73], [0.0, 4.47, 7.56], [1.97, 1.06, 7.55], [3.8, 4.39, 7.47], [5.62, 1.06, 7.54], [2.04, 5.41, 8.45], [3.8, 2.35, 8.45], [-2.04, 5.41, 8.45], [-0.0, 2.19, 8.13], [1.91, 5.48, 10.75], [3.8, 2.2, 10.74], [-1.9, 5.48, 10.75], [-0.0, 2.19, 10.54], [0.0, 0.03, 11.46], [-1.87, 3.27, 11.46], [3.8, 0.0, 11.47], [1.87, 3.28, 11.46], [-0.0, 0.0, 13.79], [-1.9, 3.29, 13.79], [3.8, 0.0, 13.79], [1.9, 3.29, 13.79], [1.9, 1.1, 14.56], [-0.0, 4.38, 14.56], [5.7, 1.1, 14.56], [3.8, 4.38, 14.56], [1.9, 1.1, 16.89], [-0.0, 4.38, 16.89], [5.7, 1.1, 16.89], [3.8, 4.38, 16.89], [3.8, 2.19, 17.66], [1.9, 5.48, 17.66], [-0.0, 2.19, 17.66], [-1.9, 5.48, 17.66], [3.8, 2.19, 19.99], [1.9, 5.48, 19.99], [-0.0, 2.19, 19.99], [-1.9, 5.48, 19.99], [-1.9, 3.29, 20.76], [-0.0, 0.0, 20.76], [1.9, 3.29, 20.76], [3.8, 0.0, 20.76], [-1.9, 3.29, 23.09], [-0.0, 0.0, 23.09], [1.9, 3.29, 23.09], [3.8, 0.0, 23.09], [-0.0, 4.38, 23.86], [1.9, 1.1, 23.86], [3.8, 4.38, 23.86], [5.7, 1.1, 23.86], [0.0, 4.38, 26.19], [1.89, 1.09, 26.17], [3.8, 4.39, 26.17], [5.7, 1.09, 26.17], [1.91, 5.48, 27.01], [3.8, 2.19, 26.9], [-1.91, 5.48, 27.0], [-0.0, 2.18, 27.0], [2.03, 5.56, 29.31], [3.8, 2.19, 29.25], [-2.03, 5.56, 29.31], [-0.0, 2.04, 29.31], [-1.8, 3.34, 29.63], [0.0, 6.46, 29.63], [1.8, 3.34, 29.63], [0.01, 2.19, 45.11], [0.01, 4.38, 43.84], [1.9, 3.29, 42.59], [0.0, 2.19, 39.93], [0.0, 4.39, 38.66], [1.9, 3.29, 37.39], [-0.0, 2.17, 34.74], [-0.0, 4.38, 33.49], [1.9, 3.28, 32.26], [3.8, 2.19, 45.11], [3.8, 4.38, 43.84], [-1.89, 3.29, 42.59], [3.8, 2.19, 39.93], [3.8, 4.39, 38.66], [-1.9, 3.29, 37.39], [3.8, 2.18, 34.76], [3.8, 4.39, 33.48], [5.7, 3.28, 32.26], [-1.89, 5.48, 45.11], [1.91, 1.09, 43.84], [0.01, 6.58, 42.59], [-1.9, 5.48, 39.93], [1.9, 1.1, 38.66], [3.8, 0.0, 37.39], [-1.91, 5.48, 34.74], [1.89, 1.08, 33.48], [-0.0, 6.57, 32.26], [1.91, 5.48, 45.11], [5.7, 1.09, 43.84], [-3.79, 6.58, 42.59], [1.9, 5.48, 39.93], [5.7, 1.1, 38.66], [0.0, 0.0, 37.39], [1.91, 5.48, 34.74], [5.71, 1.08, 33.48], [3.8, 6.57, 32.19]], "relaxed_positions_A": [[-0.0, 6.57, 6.73], [0.0, 4.47, 7.56], [1.97, 1.06, 7.55], [3.8, 4.39, 7.47], [5.62, 1.06, 7.54], [2.04, 5.41, 8.45], [3.8, 2.35, 8.45], [-2.04, 5.41, 8.45], [-0.0, 2.19, 8.13], [1.91, 5.48, 10.75], [3.8, 2.2, 10.74], [-1.9, 5.48, 10.75], [-0.0, 2.19, 10.54], [0.0, 0.03, 11.46], [-1.87, 3.27, 11.46], [3.8, 0.0, 11.47], [1.87, 3.28, 11.46], [0.0, 0.0, 13.79], [-1.9, 3.29, 13.79], [3.8, 0.0, 13.79], [1.9, 3.29, 13.79], [1.9, 1.1, 14.56], [0.0, 4.38, 14.56], [5.7, 1.1, 14.56], [3.8, 4.38, 14.56], [1.9, 1.1, 16.89], [0.0, 4.38, 16.89], [5.7, 1.1, 16.89], [3.8, 4.38, 16.89], [3.8, 2.19, 17.66], [1.9, 5.48, 17.66], [0.0, 2.19, 17.66], [-1.9, 5.48, 17.66], [3.8, 2.19, 19.99], [1.9, 5.48, 19.99], [0.0, 2.19, 19.99], [-1.9, 5.48, 19.99], [-1.9, 3.29, 20.76], [0.0, 0.0, 20.76], [1.9, 3.29, 20.76], [3.8, 0.0, 20.76], [-1.9, 3.29, 23.09], [0.0, 0.0, 23.09], [1.9, 3.29, 23.09], [3.8, 0.0, 23.09], [0.0, 4.38, 23.86], [1.9, 1.1, 23.86], [3.8, 4.38, 23.86], [5.7, 1.1, 23.86], [0.0, 4.38, 26.2], [1.89, 1.09, 26.18], [3.8, 4.39, 26.18], [5.7, 1.09, 26.18], [1.91, 5.49, 27.0], [3.8, 2.19, 26.9], [-1.91, 5.49, 27.0], [0.0, 2.18, 27.0], [2.04, 5.56, 29.32], [3.8, 2.19, 29.25], [-2.04, 5.56, 29.32], [0.0, 2.03, 29.32], [-1.79, 3.35, 29.58], [-0.0, 6.45, 29.58], [1.79, 3.35, 29.58], [-0.0, 2.19, 45.07], [0.0, 4.38, 43.8], [1.9, 3.28, 42.55], [-0.0, 2.19, 39.89], [-0.0, 4.38, 38.63], [1.89, 3.29, 37.36], [0.0, 2.18, 34.78], [-0.0, 4.38, 33.53], [1.9, 3.28, 32.28], [3.8, 2.19, 45.07], [3.8, 4.38, 43.8], [-1.9, 3.28, 42.55], [3.79, 2.19, 39.89], [3.79, 4.38, 38.63], [-1.9, 3.29, 37.36], [3.8, 2.19, 34.8], [3.8, 4.39, 33.52], [5.7, 3.28, 32.28], [-1.9, 5.48, 45.07], [1.9, 1.09, 43.8], [-0.0, 6.57, 42.55], [-1.9, 5.48, 39.89], [1.9, 1.09, 38.63], [3.79, -0.0, 37.36], [-1.91, 5.48, 34.78], [1.89, 1.08, 33.52], [0.0, 6.57, 32.28], [1.9, 5.48, 45.07], [5.7, 1.09, 43.8], [-3.8, 6.57, 42.55], [1.9, 5.48, 39.89], [5.69, 1.09, 38.63], [-0.0, -0.0, 37.36], [1.91, 5.48, 34.78], [5.71, 1.08, 33.52], [3.8, 6.57, 32.21]], "largest_force_eV_per_A": 0.019}, "notes_on_the_results": {"warnings": ["ZnS's bare levels, and so the dipole, are those of its partly filled plane, and may be far from a real surface's. So may the line-up, where the crystals hardly bond.", "PtSe₂ has few states at its Fermi level, which its faces, strain or doping can therefore move, and it's calculated without spin–orbit coupling. On this k-mesh its slab shows a gap of 0.23 eV, within which that level is unsure, and the standard errors allow half of it.", "The calculated cell of PtSe₂ differs in shape from its measured one by over 5%, so the fit and the strains may not be the real crystal's."]}, "run_times": ["structure search with the learned potential PET-MAD and D3 (100 atoms): 222 s on 16 vCPUs (Intel Xeon).", "r²SCAN+rVV10 potentials and edges of a bulk crystal in our DFT code (2 atoms): 4 s on 16 vCPUs (AMD EPYC).", "HSE06 band edges of a bulk crystal in our DFT code (2 atoms): 9 s on 16 vCPUs (Intel Xeon).", "r²SCAN+rVV10 relaxation of a slab in our DFT code, 5 runs (36 to 100 atoms): 39 to 693 s each on 16 vCPUs (AMD EPYC, Intel Xeon).", "r²SCAN+rVV10 single point of a slab in our DFT code, 4 runs (64 to 100 atoms): 134 to 385 s each on 60 vCPUs (AMD EPYC).", "r²SCAN+rVV10 single point of a slab in our DFT code (36 atoms): 191 s on 16 vCPUs (AMD EPYC)."]}